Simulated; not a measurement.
{"what": "The least recoil energy that knocks Al off a surface, as in sputtering and in the ion step of plasma atomic layer etching", "surface": "bare NiAl(110)", "kick": "It's given to the Al atom, along the outward normal.", "series": "Other records change the material, its ending, the modifier, its coverage, the kicked atoms or the angle.", "method": "Born–Oppenheimer molecular dynamics in plane-wave PAW DFT, with r²SCAN in VASP, a cutoff of 400 eV and no dipole correction. It has a shifted 2×2 mesh, Gaussian smearing of 0.2 eV, whose free energy it follows, and the PAW files Al and Ni.", "search": "The kicked atoms are given one common velocity, and the rest start still, at 0 K. Velocity Verlet moves them on VASP's forces, with no thermostat and a time step that keeps each move under about 0.1 Å. As bonds stretch, the electrons are solved again from spin-polarised starts, and a lower state is taken. A trial near the threshold then goes back to about where that state became the lower. The energy that it still gains is added to the outward motion of the kicked atoms and their ligands. A trial ends once the leading atom has turned back, or has come clear, with whatever it carries, by 2.5 Å more than the covalent radii's sum and at least 4 Å, or by 0.8 Å less once it's over the whole slab and pulled by under 0.2 eV/Å. One that does neither in 1.6 ps or 700 steps, or that nears the slab's next image, counts as not leaving. One that is clear counts as leaving if it has energy to spare. That is its kinetic energy along the normal, less the binding that remains and the numerical drift of the total energy, of which a hot molecule, or one with atoms that weren't kicked, is charged only its rise's share. The binding comes from the slab and the fragment calculated apart, each neutral and as it stands. Kicks are tried until one that takes it off and one that doesn't lie within 6%. That assumes that a stronger kick never does less, which can fail where the atom runs into others or can take them with it. Where that seemed likely, a weaker kick was tried too.", "limits": "This is one site and one direction, and counts only the first flight. What leaves is taken to be neutral, and the electrons stay in their lowest state that was found. Their total spin is free to change, which a real flight may be too quick for, and would then cost more. There are no vibrations, which would spread the threshold, and no spin–orbit coupling, which would lower it for a heavy open-shell atom. It isn't the ion energy at which sputtering begins, since an ion passes on only part of its energy, and that has to be turned outwards.", "check_against_measurements": "Three thresholds in r²SCAN were checked against electron-beam damage. A threshold's largest part is the energy to free an atom, which was checked by 24 elements' cohesive energies, without zero-point or spin–orbit terms. In r²SCAN those are a mean of 0.36 eV (6%) off, and the differences between elements 0.51 eV (25%), of which 94% have the right sign. The three thresholds meet the marks that were set beforehand, and those differences miss theirs, of 20%. Neither check has a surface of this sort, so it's unchecked.", "slab": "Al₃₂Ni₃₂, over 92 Å². The slab was cut from the bulk crystal, with 4 atomic layers. The lowest 2 are held at the bulk's places. Its lattice is r²SCAN+rVV10's, from our DFT code. Its free atoms were relaxed in r²SCAN in VASP, to a largest force of 0.02 eV/Å. The relaxation was local, and in this one cell, so it can miss a reconstruction of the real face.", "threshold_in_r²SCAN": {"eV": 6.42, "between_eV": [6.278, 6.623], "found": "where the spare energy vanishes, by interpolation", "the_Al_leaves_just_above_it_as": "Al", "ratio_to_the_frozen_removal_energy": 1.02}, "the_kicked_atoms": {"about": "In r²SCAN, before the kick. Bonds are judged by distance, up to 1.25 times the covalent radii's sum, but none is counted between a compound's cations, and only one for an H on a non-metal. Bader's charges scatter by about 0.1 e between like atoms.", "kicked_mass_Da": 27.0, "depth_of_the_Al_under_the_highest_atom_Å": 0.0, "bonds_to_the_rest_Å": {"Al–Ni": [2.48, 2.48, 2.48, 2.48, 2.56, 2.56], "Al–Al": [2.86, 2.86, 2.91, 2.91]}, "Bader_charges_e": {"the_kicked_Al": 1.45, "mean_of_the_atoms_that_hold_it": {"Al": 1.68, "Ni": -1.71}}}, "frozen_removal_energy": {"about": "The energy to take the kicked atoms far away with every atom frozen, theirs and the slab's, as single points on the r²SCAN structure. The slab and the free atoms are each neutral, and each the lowest that a few starting spins led to. The other methods start from r²SCAN's electronic states, and only rVV10 has long-range dispersion. Nothing relaxes, so it's more than a desorption energy.", "eV": {"r²SCAN": 6.27, "r²SCAN+rVV10": 6.47, "PBEsol": 6.45, "RPBE": 5.31}, "the_methods": "agree that it costs energy", "spread_eV": 1.17, "spread_%_of_r²SCAN's": 18.6, "moments_in_r²SCAN_μB": {"free Al": 1, "the slab that is left": 0.01}}, "trials_in_r²SCAN": [{"kick_eV": 6.278, "outcome": "Al comes clear, but would fall back", "after_fs": 107, "steps_calculated": 48, "highest_rise_Å": 4.24, "kinetic_energy_along_the_normal_eV": 0.55, "binding_that_remains_eV": 0.59, "spare_eV": -0.14, "drift_of_the_total_energy_%_of_the_kick": 1.7}, {"kick_eV": 6.623, "outcome": "Al leaves", "after_fs": 98, "steps_calculated": 48, "highest_rise_Å": 4.27, "kinetic_energy_along_the_normal_eV": 0.89, "binding_that_remains_eV": 0.57, "spare_eV": 0.21, "drift_of_the_total_energy_%_of_the_kick": 1.6}, {"kick_eV": 9.074, "outcome": "Al leaves", "after_fs": 67, "steps_calculated": 47, "highest_rise_Å": 4.21, "kinetic_energy_along_the_normal_eV": 3.42, "binding_that_remains_eV": 0.61, "spare_eV": 2.7, "drift_of_the_total_energy_%_of_the_kick": 1.2}], "the_slowest_flight_that_left": {"about": "In r²SCAN, after the kick of 6.623 eV. The rise, the kinetic energy and the pull are along the normal, for the centre of mass of the kicked atoms with any ligands that hung on them, less any that have broken away. Their moment is that within the PAW spheres, which hold only part of it.", "columns": ["fs", "rise_Å", "kinetic_energy_eV", "the_cell's_potential_energy_eV", "pull_back_eV_per_Å", "moment_μB"], "rows": [[7.91, 0.54, 6.19, 0.44, 1.41, 0.0], [16.28, 1.07, 5.24, 1.39, 2.05, 0.0], [23.92, 1.52, 4.29, 2.33, 2.13, 0.0], [34.25, 2.05, 3.26, 3.35, 1.69, 0.0], [46.12, 2.59, 2.47, 4.16, 1.29, 0.0], [57.36, 3.03, 1.93, 4.72, 1.12, 0.0], [72.89, 3.56, 1.4, 5.29, 0.87, 0.0], [87.97, 4.01, 1.05, 5.63, 0.63, 0.0]], "hardest_pull_eV_per_Å": 2.17, "at_a_rise_of_Å": 1.34, "as_Al_comes_clear": {"angle_from_the_normal_deg": 0, "kinetic_energy_of_its_sideways_motion_eV": 0.0, "kinetic_energy_of_the_slab_eV": 0.06, "largest_move_of_an_atom_of_the_slab_Å": 0.08}}, "least_energy_of_a_particle_that_could_give_the_kick": {"about": "By the kinematics of one elastic head-on collision, from the r²SCAN threshold. They hold only for one direct hit from behind the atom, as by an electron that has crossed a thin foil, and aren't thresholds for a plasma's ions.", "an_ion_eV": {"He": 14.3, "Ne": 6.55, "Ar": 6.67, "Kr": 8.71, "Xe": 11.3}, "an_electron_keV": 73.6}, "tests_of_the_method": {"The frozen removal energy in r²SCAN on a Γ-centred 3×3 mesh": {"eV": 6.27, "difference_eV": 0.0, "difference_%": 0.1}}, "structure": {"about": "In Å, with atoms counted from 0.", "cell": [[11.43, 0.0, 0.0], [-5.715, 8.082, 0.0], [0.0, 0.0, 20.1]], "symbols": ["Ni", "Ni", "Ni", "Ni", "Ni", "Ni", "Ni", "Ni", "Al", "Al", "Al", "Al", "Al", "Al", "Al", "Al", "Ni", "Ni", "Ni", "Ni", "Ni", "Ni", "Ni", "Ni", "Al", "Al", "Al", "Al", "Al", "Al", "Al", "Al", "Ni", "Ni", "Ni", "Ni", "Ni", "Ni", "Ni", "Ni", "Al", "Al", "Al", "Al", "Al", "Al", "Al", "Al", "Ni", "Ni", "Ni", "Ni", "Ni", "Ni", "Ni", "Ni", "Al", "Al", "Al", "Al", "Al", "Al", "Al", "Al"], "positions": [[-2.858, 6.062, 2.0], [0.0, 2.021, 2.0], [0.0, 6.062, 2.0], [2.858, 2.021, 2.0], [2.858, 6.062, 2.0], [5.715, 2.021, 2.0], [5.715, 6.062, 2.0], [8.572, 2.021, 2.0], [4.286, 0.0, 2.0], [1.429, 4.041, 2.0], [7.144, 0.0, 2.0], [4.286, 4.041, 2.0], [10.001, 0.0, 2.0], [7.144, 4.041, 2.0], [1.429, 0.0, 2.0], [-1.429, 4.041, 2.0], [2.858, 0.0, 4.021], [0.0, 4.041, 4.021], [5.715, 0.0, 4.021], [2.858, 4.041, 4.021], [8.572, 0.0, 4.021], [5.715, 4.041, 4.021], [0.0, 0.0, 4.021], [-2.858, 4.041, 4.021], [4.286, 2.021, 4.021], [1.429, 6.062, 4.021], [7.144, 2.021, 4.021], [4.286, 6.062, 4.021], [-1.429, 2.021, 4.021], [-4.286, 6.062, 4.021], [1.429, 2.021, 4.021], [-1.429, 6.062, 4.021], [2.858, 2.021, 6.019], [0.001, 6.061, 6.019], [5.716, 2.021, 6.019], [2.857, 6.06, 6.019], [8.573, 2.02, 6.019], [5.715, 6.062, 6.019], [-0.001, 2.02, 6.019], [-2.858, 6.063, 6.018], [4.286, 4.041, 6.055], [7.143, 0.001, 6.056], [7.144, 4.041, 6.055], [10.001, 0.0, 6.056], [-1.429, 4.042, 6.055], [1.428, 0.0, 6.055], [1.429, 4.04, 6.055], [4.286, 0.0, 6.056], [2.857, 4.04, 7.974], [5.714, 0.0, 7.974], [5.715, 4.042, 7.973], [8.571, -0.001, 7.974], [-2.856, 4.042, 7.973], [0.0, 0.0, 7.973], [0.0, 4.041, 7.973], [-2.859, 8.082, 7.973], [4.286, 6.061, 8.145], [7.144, 2.021, 8.145], [-4.286, 6.062, 8.145], [-1.429, 2.02, 8.145], [-1.428, 6.062, 8.145], [1.428, 2.02, 8.145], [1.429, 6.061, 8.146], [4.286, 2.021, 8.146]], "held_atoms": [0, 1, 2, 3, 4, 5, 6, 7, 8, 9, 10, 11, 12, 13, 14, 15, 16, 17, 18, 19, 20, 21, 22, 23, 24, 25, 26, 27, 28, 29, 30, 31], "kicked_atoms": [57], "direction_of_the_kick": [0, 0, 1], "moves_of_over_0.2_Å_by_the_end_of_the_trial_at_6.623_eV": {"Al 57": [0.0, 0.0, 4.27]}}, "run_times": ["r²SCAN relaxation in VASP (64 atoms): 1,188 s on 32 vCPUs (Intel Xeon).", "single point in VASP (r²SCAN), 7 runs (63 to 64 atoms): 120 to 721 s each on 32 vCPUs (AMD EPYC, Intel Xeon).", "single points of a free atom or molecule in VASP, in several spin states (r²SCAN) (1 atoms): 30 s on 16 vCPUs (AMD EPYC).", "a leg of a r²SCAN trajectory in VASP, 5 runs (64 atoms): 413 to 4,954 s each on 32 vCPUs (AMD EPYC, Intel Xeon).", "single points in VASP (r²SCAN, r²SCAN+rVV10, PBEsol, RPBE), 2 runs (63 to 64 atoms): 200 to 256 s each on 32 vCPUs (AMD EPYC).", "single points of a free atom or molecule in VASP, in several spin states (r²SCAN, r²SCAN+rVV10, PBEsol, RPBE) (1 atoms): 40 s on 16 vCPUs (AMD EPYC).", "r²SCAN single point in VASP, with Bader's charges by critic2 (64 atoms): 175 s on 32 vCPUs (Intel Xeon)."]}